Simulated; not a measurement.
{"formula": "Zr4AlC2Se", "space_group": "P-6m2", "property": "orbital make-up of the electronic states", "method": {"name": "r²SCAN, with Löwdin's projections of the states", "program": "our DFT code", "known_error": "In our tests on 61 crystals, our DFT code and VASP agreed within 0.05 eV on a centre and 1 point on a share nine times in ten, but another choice of orbitals often changes a share by 10 to 60% of itself, and typically moves a centre by 0.1 eV, or by 0.3 for an early metal's d and 0.7 for a metal's p."}, "notes": ["Our DFT code projects the states on free atoms' orbitals, made orthogonal by Löwdin's method, and our own script averages over energy, so counts and shares are approximate.", "A shell's centre is the mean energy of the middle 80% of its filled states, over all its element's atoms, and its marks are the means around their 10% and 90% points. Its count includes its share of the bonds, so a formally empty shell has one too.", "Energies are from the Fermi level, and states are counted down to −17 eV. A shell may have gaps between its marks, so its centre is a mean and needn't be a level. Weight in a distant band can pull a mark far out, and the centre too.", "Densities of states are of both spins, and are converged to about 5%, except beside narrow peaks and in dips. Those at the Fermi level are averaged over about 0.1 eV, so beside a steep edge they take in its tail.", "The rest of the states lies in shells that aren't named, such as most elements' outer s, or in no orbital, as between the atoms. Most metals' empty p shells aren't projected on, so their neighbours' counts and shares take in part of that weight.", "These states are calculated without spin–orbit coupling, which would split Se 4p."], "structure": {"cell": {"a": 3.401, "c": 13.552}, "sites": [["Zr", "2g", 0, 0, 0.3552], ["Zr", "2h", "1/3", "2/3", 0.1728], ["Al", "1a", 0, 0, 0], ["C", "2i", "2/3", "1/3", 0.2645], ["Se", "1d", "1/3", "2/3", 0.5]], "relaxed_in": "r²SCAN", "starting_structure": "a calculated one from the Open Quantum Materials Database"}, "values": {"filled_shells": {"Zr 4d": {"electrons_per_atom": 2.9, "centre_eV": -2.79, "lower_mark_eV": null, "upper_mark_eV": -0.5}, "Al 3p": {"electrons_per_atom": 2.2, "centre_eV": -1.81, "lower_mark_eV": -5.2, "upper_mark_eV": -0.6}, "C 2p": {"electrons_per_atom": 3.3, "centre_eV": -3.25, "lower_mark_eV": -4.4, "upper_mark_eV": -2.4}, "Se 4p": {"electrons_per_atom": 4.6, "centre_eV": -4.6, "lower_mark_eV": -6.3, "upper_mark_eV": -2.3}}, "states_at_the_fermi_level_per_eV_per_atom": 0.2, "mean_states_per_eV_per_atom_in_ranges_from_the_fermi_level": {"−1.5 to 0 eV": 0.51, "−0.3 to 0 eV": 0.27, "0 to 0.3 eV": 0.18, "0 to 1.5 eV": 0.34}, "shares_at_the_fermi_level_percent": {"Zr 4d": 82, "Al 3p": 8, "C 2p": 3, "Se 4p": 1, "the rest": 6}, "states_at_the_fermi_level_per_eV_per_atom_of_its_element": {"Zr 4d": 0.33, "Al 3p": 0.13, "C 2p": 0.023, "Se 4p": 0.024}}, "ground_state": {"method": "r²SCAN", "program": "our DFT code", "energy_above_hull_meV_per_atom": 33, "magnetic_order": "none"}, "notes_on_the_results": {"notes": ["Part of Zr 4d lies far down, among the s bands, which pull its lower mark down to −7.9 eV, so that isn't given as a value.", "Within 1.5 eV of the Fermi level the density of states, per eV and atom and averaged over about 0.1 eV, is highest (0.95) at −1.20 eV. It stays above half of that from −1.43 to −0.98 eV. Within 1.5 eV of the Fermi level it is lowest (0.17) at +0.15 eV."]}, "run_times": {"this_property": ["Our DFT code, r²SCAN single point with density of states (8 atoms, 432 k-points, 2,420-point k-mesh for the density of states): 43 s on 4 vCPUs (AMD EPYC)."]}}